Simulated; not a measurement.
{"formula": "SiC", "space_group": "R3m", "property": "elastic stiffness", "method": {"name": "r²SCAN, from the stresses under strains of about 1% with the atoms relaxed, at 0 K", "program": "our DFT code", "known_error": "In our tests of r²SCAN on semiconductors and insulators without moments, the bulk modulus was typically 6% from the measured one (167 crystals), and the shear modulus 4%, mostly too high (57)."}, "notes": ["The constants are the independent ones, in Voigt's notation, with x along a and y in the plane of a and b.", "The first three moduli are a polycrystal's, as Hill's means of Reuss's and Voigt's bounds, and they give the sound speeds and the Debye temperature. The hydrostatic bulk modulus is a single crystal's, in the limit of zero pressure. The minimum conductivity is Cahill's estimate of what vibrations alone would carry in the same solid fully disordered, at high temperature, and isn't the crystal's.", "An elastically stable crystal can still have unstable vibrations.", "The remaining notes are on the crystal's structure and ground state.", "The gap in r²SCAN is typically 20 to 30% too narrow, by our tests."], "caution": "The crystal's structure or ground state is in some doubt; see the notes after the results.", "structure": {"cell": {"a": 3.078, "c": 83.093}, "sites": [["Si", "3a", 0, 0, 0], ["Si", "3a", 0, 0, 0.0606], ["Si", "3a", 0, 0, 0.1213], ["Si", "3a", 0, 0, 0.2424], ["Si", "3a", 0, 0, 0.3031], ["Si", "3a", 0, 0, 0.4243], ["Si", "3a", 0, 0, 0.5152], ["Si", "3a", 0, 0, 0.6061], ["Si", "3a", 0, 0, 0.697], ["Si", "3a", 0, 0, 0.8182], ["Si", "3a", 0, 0, 0.8788], ["C", "3a", 0, 0, 0.0227], ["C", "3a", 0, 0, 0.0833], ["C", "3a", 0, 0, 0.144], ["C", "3a", 0, 0, 0.2652], ["C", "3a", 0, 0, 0.3258], ["C", "3a", 0, 0, 0.4471], ["C", "3a", 0, 0, 0.538], ["C", "3a", 0, 0, 0.6289], ["C", "3a", 0, 0, 0.7198], ["C", "3a", 0, 0, 0.8409], ["C", "3a", 0, 0, 0.9016]], "relaxed_in": "r²SCAN", "starting_structure": "a calculated one from the Materials Project"}, "values": {"bulk_modulus_GPa": 228, "shear_modulus_GPa": 203, "young_modulus_GPa": 469, "poisson_ratio": 0.16, "elastically_stable": true, "elastic_constants_GPa": {"C11": 524, "C12": 110, "C13": 51.5, "C33": 575, "C44": 174, "C14": 5.0}, "density_g_per_cm3": 3.22, "hydrostatic_bulk_modulus_GPa": 228, "bulk_modulus_bounds_GPa": [228, 228], "shear_modulus_bounds_GPa": [200, 205], "universal_anisotropy_index": 0.12, "bulk_over_shear_modulus": 1.12, "young_moduli_along_x_y_z_GPa": [498, 498, 567], "linear_compressibilities_along_x_y_z_per_TPa": [1.46, 1.46, 1.48], "longitudinal_sound_speed_km_per_s": 12.4, "transverse_sound_speed_km_per_s": 7.93, "mean_sound_speed_km_per_s": 8.72, "debye_temperature_K": 1191, "minimum_lattice_thermal_conductivity_W_per_m_K": 3.3}, "measured": ["Measured on SiC (phase not stated): Debye temperature 1200 K (298 K).", "Measured on SiC (3C, F-43m): Debye temperature 1200 K (quoted as acoustic-phonon Debye temperature, approximate).", "Measured on SiC (3C, F-43m): Debye temperature 1200 K.", "Measured on SiC (phase not stated): Poisson's ratio 0.19 (bulk value).", "Measured on SiC (α, P63mc): Poisson's ratio 0.19 (ceramic).", "Measured on SiC (hexagonal, P63mc): Young's modulus 480 GPa (293 K).", "Measured on SiC (α, P63mc): Young's modulus 410 GPa (ceramic).", "Measured on SiC (phase not stated): Young's modulus 440 GPa (298 K).", "Measured on SiC (phase not stated): bulk modulus 214 GPa (ceramic, armour-grade tile, density 3.152 g/cm3, ultrasonic).", "Measured on SiC (cubic, F-43m): bulk modulus 210 GPa (polycrystal, 293 K).", "Measured on SiC (phase not stated): bulk modulus 221 GPa.", "Measured on SiC (moissanite (hexagonal), P63mc): density 3.2 g/cm³.", "Measured on SiC (phase not stated): density 3.21 g/cm³ (platelets).", "Measured on SiC (α (2H), P63mc): density 3.18 g/cm³ (single crystal, whiskers).", "Measured on SiC (P63mc): longitudinal speed of sound 12.13 km/s (ceramic, pressureless sintered Enhanced Hexoloy, residual porosity, density 3.156 g/cm3, ultrasonic).", "Measured on SiC (phase not stated): longitudinal speed of sound 12200 m/s (ceramic, density 3.1 g/cm3, acoustic microscopy pulse echo).", "Measured on SiC (phase not stated): shear modulus 168.3 GPa (298 K, sample density 3.128 g/cm3).", "Measured on SiC (alpha, P63mc): shear modulus 192 GPa (293 K).", "Measured on SiC (phase not stated): shear modulus 192 GPa (ceramic, armour-grade tile, density 3.154 g/cm3, ultrasonic).", "Measured on SiC (phase not stated): transverse speed of sound 7.54 km/s (ceramic, armour-grade tile, density 3.152 g/cm3, ultrasonic).", "Measured on SiC (phase not stated): transverse speed of sound 7220 m/s (ceramic, sintered, high density plate, ultrasound).", "Measured on SiC (phase not stated): transverse speed of sound 7220 m/s (ceramic, sintered plate, average of nine points, ultrasonic pulse-echo)."], "ground_state": {"method": "r²SCAN", "program": "our DFT code", "energy_above_hull_meV_per_atom": 0, "magnetic_order": "none"}, "notes_on_the_results": {"notes": ["The remaining notes are on the crystal's structure and ground state.", "Another structure of this formula is level with the crystal within the error of its estimate. The estimate rests on a stored DFT result in VASP's r²SCAN, shifted by a fit to the scale of our DFT code's r²SCAN. Only the shift depends on a structure that a learned potential relaxed."]}, "run_times": {"this_property": ["Our DFT code, r²SCAN relaxation in a fixed cell for the elastic constants, 4 runs (22 atoms, 100 k-points): from 13 s (3 steps) to 16 s (4 steps) on 16 vCPUs (AMD EPYC), summing to 61 s."]}}